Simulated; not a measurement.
{"formula": "BaZn2(AsO4)2", "space_group": "P2_1/c", "property": "point defect", "of": {"defect": "Li on Zn's site", "site": ["Zn", "4e", 0.4291, 0.0758, 0.7194]}, "method": {"name": "r²SCAN supercell at one k-point, searched from several starting structures in PBEsol, corrected for its size, and set against HSE06's band edges", "program": "VASP 6.6.1, with our DFT code for the band edges and the permittivity, and pydefect 0.10.1 for the correction", "known_error": "Twenty-four acceptors' levels were 0.26 eV from measured ones on average, and mostly too deep, and localised holes were up to 0.8 eV too deep; formation energies were 0.5 eV off for Schottky and Frenkel pairs, nearly all in halides, and a like calculation of neutral oxygen vacancies was 0.8 eV off."}, "notes": ["Charges from +1 to −1 were calculated, in a supercell of 104 atoms whose images lie 12.7 Å apart. There, at one mean-value k-point, away from Γ, VASP relaxed twelve defect structures with PBEsol, and then, with r²SCAN, the best at each charge that the defect held. A relaxation stops, often at its first step in the second functional, once it is predicted to gain under 4 meV more in the first or 8 meV in the second, and that gain is counted. One that runs out of steps may have up to 50 meV left. The size correction (after Kumagai and Oba) uses a static permittivity of 7.2 to 7.5 by axis. Of two sites it is on the one that is lowest at a charge of −1, by 0.09 eV in PBEsol. Its other charges were started only there, and on another site its levels may differ.", "The remaining notes are on the crystal's structure and ground state.", "The gap in r²SCAN is typically 20 to 30% too narrow, by our tests."], "caution": "Some of these results are doubtful; see the notes after them.", "values": {"host_band_gap_eV": 5.2, "stable_charges": [0, -1], "further_charges_may_be_stable": true, "transition_levels": [{"charges": "0/-1", "above_valence_band_eV": 1.83, "below_conduction_band_eV": 3.37, "kind": "hole localised at the defect"}], "formation_energy_with_fermi_level_at_valence_band_top_eV": {"0": 1.57, "-1": 3.4}, "formation_energy_with_fermi_level_in_mid_gap_eV": 0.8, "growth_for_these_energies": {"favours_the_defect": "most", "chemical_potentials_from_elements_at_0_K_eV": {"Li": -3.43, "Zn": -2.5}, "in_equilibrium_with": ["O₂ gas at 1000 K and 1 bar", "solid Ba₂As₂O₇ from the Materials Project", "solid LiZnAsO₄ from the Materials Project"]}, "unpaired_electrons": {"0": 1, "-1": 0}, "capture_of_a_carrier": {"charge_before": 0, "captures": "electron", "zero_phonon_line_eV": 3.36, "relaxation_energy_eV": 1.33, "mean_phonon_energy_meV": 61, "huang_rhys_factor": 21.6, "classical_barrier_to_nonradiative_capture_eV": 0.78, "emission_peak_if_radiative_eV": 2.04, "emission_width_at_300_K_eV": 0.74}}, "structure": {"cell": {"a": 8.831, "b": 10.027, "c": 9.405, "beta": 91.41}, "sites": [["Ba", "4e", 0.2491, 0.0855, 0.1097], ["Zn", "4e", 0.0804, 0.6857, 0.0568], ["Zn", "4e", 0.4291, 0.0758, 0.7194], ["As", "4e", 0.0598, 0.0861, 0.7431], ["As", "4e", 0.4476, 0.7007, 0.067], ["O", "4e", 0.0093, 0.0638, 0.3076], ["O", "4e", 0.06, 0.1958, 0.6081], ["O", "4e", 0.0547, 0.6308, 0.6226], ["O", "4e", 0.2364, 0.08, 0.8174], ["O", "4e", 0.282, 0.6424, 0.0018], ["O", "4e", 0.4195, 0.1942, 0.5594], ["O", "4e", 0.4383, 0.6381, 0.6206], ["O", "4e", 0.4903, 0.1032, 0.2959]], "relaxed_in": "r²SCAN", "starting_structure": "a measured one from the Crystallography Open Database"}, "ground_state": {"method": "r²SCAN", "program": "our DFT code", "energy_above_hull_meV_per_atom": 0, "magnetic_order": "none"}, "notes_on_the_results": {"notes": ["Aligned by the mean electrostatic potential, HSE06's valence-band top lies 0.90 eV below r²SCAN's, and its conduction-band bottom 0.44 eV above r²SCAN's, whose gap is 3.86 eV with the supercell's settings. Unless it is said below, a deep level stays put while those edges move, so its depth changes by that edge's shift.", "At the level (0/−1) the hole is localised on a single O (one with 1 As, 1 Ba and 1 Li neighbours). Its energy is taken from the orbital that it empties, in the distorted cell with that orbital filled, since r²SCAN would spread it out, and moves with the valence-band top from r²SCAN to HSE06. It isn't known whether the defect can turn positive, since no starting structure put a second hole into the first one's distortion.", "At a charge of −1, it has 4 O at 1.91 to 1.97 Å, where Zn had 4 O at 1.92 to 1.98 Å. At a charge of 0 the defect has the localised hole. 79% of its orbital is on one O, with 11% on another O nearby. The first O's bond to As, of 1.67 Å, lengthens by 0.09 Å, its bond to Li, of 1.91 Å, lengthens by 0.11 Å, and its bond to Ba, of 2.67 Å, lengthens by 0.27 Å.", "At a charge of 0 the defect can capture an electron from the conduction-band bottom, which frees 3.36 eV. The atoms then move, by 4.0 amu^½ Å in mass-weighted distance, and give 1.33 eV to phonons, so the emission peaks at 2.04 eV. Of that relaxation, 0.34 eV is the correction for the cell's size, mostly for the ions' polarisation beyond it. The motion and its forces are only those within the cell. By the forces that set off that motion, the phonons' mean energy is 61 meV, and so the Huang–Rhys factor is 22. That makes the band 0.67 eV wide at half its height in the cold, and 0.74 eV at 300 K. The two states' parabolas cross 0.78 eV up, which is the classical barrier to capture without light. Any error in HSE06's gap passes into these energies. Stiff modes rule the phonons' mean energy, so the Huang–Rhys factor is a lower bound. The electron is taken from its band's edge, though by this method it first traps itself in this crystal, by 0.52 eV, which would lower the zero-phonon line by as much. In our tests in GaN, this method's emission peaks were 0.15 to 0.9 eV too low.", "These further numbers aren't settled. A state at a charge of +1 isn't counted, since this method can't put a further, loosely held hole on the same footing as the trapped first one. If it is counted, then by r²SCAN's own states, at +1, 0 and −1, without the trapped one, (+1/0) lies 0.78 eV above the valence-band top.", "By this method a hole also traps itself in the perfect crystal, by 0.83 eV, so no more than the rest of its depth binds it to the defect.", "O₂ is taken as no richer than at 1000 K and 1 bar, and all else is at 0 K. With the Fermi level less than 1.79 eV below the conduction-band bottom its energy is below zero, so it would form until it had pushed the Fermi level back.", "Only the nearest neighbours are listed, so longer bonds may be left out. HSE06 often makes so wide a gap too narrow, by a few tenths of an eV or, in the widest, by over 2 eV, so levels may lie further from one edge or both than is given, and one just inside the true gap may be missed. The edges' error also passes into the formation energies of charged states, and of those with a shallow or localised carrier."]}, "run_times": {"this_property": ["Our DFT code, r²SCAN single point (52 atoms, 16 k-points): 13 s on 16 vCPUs (AMD EPYC).", "Our DFT code, HSE06 single point (52 atoms, 8 k-points): 4.2 min on 32 vCPUs (AMD EPYC).", "Our DFT code, r²SCAN single point with band energies (52 atoms, 24 k-points, bands at 4 k-points): 19 s on 16 vCPUs (AMD EPYC).", "Our DFT code, r²SCAN DFPT Γ-point phonons, permittivity and Born charges with their ground state (52 atoms, 16 k-points, further k-points of its own for the field's response): 4.8 min on 16 vCPUs (AMD EPYC).", "pydefect, finite-size charge corrections, 20 runs: 2 to 6 s each on 4 vCPUs (AMD EPYC), summing to 67 s.", "Its runs, timed or not, include those on the perfect crystal, and any on an element, but not those behind its hull of competing phases."]}}